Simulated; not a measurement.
{"formula": "GeSi", "space_group": "F-43m", "property": "a dopant's or impurity's charge states, levels and formation energy", "of": {"defect": "Re on Ge's site"}, "series": ["Guests on Ge's site in GeSi (F-43m)", "Re on Ge's site in different crystals"], "results": {"r²SCAN": {"method": {"name": "r²SCAN supercell at one k-point, searched from several starting structures in PBEsol, corrected for its size, and set against HSE06's band edges, with the energies of the states that are stable or nearly so from a larger supercell of 128 atoms at four k-points", "program": "VASP 6.6.1 for the supercells and the alignment of the band edges, and our DFT code for the host's permittivities, gap in HSE06 and competing phases, with our own scripts for the search, the relaxations and the size correction", "known_error": "As it's run here, against 33 measured levels of 4d and 5d metals on a site (21 in Si or Ge), this method was 0.18 eV off on average, or 14% of the gap (35% at worst), and mostly too high, where guessing mid-gap is 26% off. Any that it didn't find in the gap (5) count as at its edge. That passed our mark. The tests of the method as it's run here weren't blind: the calculation, and our rules for which values count, were refined after results on those cases had been seen, though nothing was fitted to them. Formation energies were checked only for 8 interstitial 3d metals in Si, and were 0.43 eV (16%) from measured ones on average, and mostly too low.", "formation_energies": "They are VASP's, all raised by 0.01 eV, which is our DFT code's difference from it on single points at a charge of −1, each with its own elements. That is because VASP's PAW files here are lighter."}, "values": {"host_band_gap_in_HSE06_eV": 1.09, "stable_charges": [0, -1], "transition_levels": [{"charges": "0/-1", "rests_on": "a hydrogen-like model with r²SCAN's band mass", "above_valence_band_eV": 0.03, "below_conduction_band_eV": 1.06, "kind": "shallow acceptor"}], "formation_energy_with_fermi_level_at_valence_band_top_eV": {"0": 3.92, "-1": 3.95, "-2": 5.37, "-3": 6.97}, "formation_energy_with_fermi_level_in_mid_gap_eV": 3.41, "growth_for_these_energies": {"favours_the_defect": "most", "chemical_potentials_from_elements_at_0_K_eV": {"Re": -1.16, "Ge": 0.0}, "in_equilibrium_with": ["the phases into which the crystal would decompose, in its place", "elemental Ge", "elemental Si", "solid Re₄Si₇ from the Materials Project"]}}, "bader_charges": {"method": "Bader's partition of r²SCAN's density in our DFT code, on VASP's structures and spins, in units of e. They are usually much smaller than formal charges.", "by_the_cell's_charge": {"−1": {"guest": -1.26, "atom_that_it_replaces": -0.35, "nearest_neighbours": [{"element": "Si", "count": 4, "mean_charge": 0.62, "in_the_perfect_crystal": 0.35}]}}}, "second_code": {"method": "Our DFT code repeated the stable states in r²SCAN as single points on VASP's structures and spins, with its own PAW files and its own energies of the elements. It then searched each for a lower electronic state, with the spin free and the atoms held. The structures, the band edges, any change in a larger supercell and any hydrogen-like estimate are taken from the first calculation, so those aren't checked.", "formation_energy_from_the_elements_in_mid_gap": {"VASP_eV": 2.24, "dft_eV": 2.25, "difference_as_percent": 0.4}, "search_by_charge": {"−1": "It found no state more than 0.05 eV lower."}}}, "HSE06": {"method": {"name": "HSE06 supercell at one k-point, with the atoms relaxed from where r²SCAN left them after a search in PBEsol, and corrected for its size, with r²SCAN's changes of energy in a larger supercell of 128 atoms at four k-points", "program": "Our DFT code, after the semilocal runs in VASP 6.6.1, with our own scripts for the search, the relaxations and the size correction", "known_error": "As it's run here, against 33 measured levels of 4d and 5d metals on a site (21 in Si or Ge), this method was 0.12 eV off on average, or 10% of the gap (32% at worst), and mostly too high, where guessing mid-gap is 26% off. Any that it didn't find in the gap (6) count as at its edge. That passed our mark. The tests of the method as it's run here weren't blind: the calculation, and our rules for which values count, were refined after results on those cases had been seen, though nothing was fitted to them."}, "values": {"host_band_gap_eV": 1.09, "stable_charges": [0, -1], "transition_levels": [{"charges": "0/-1", "above_valence_band_eV": 0.1, "below_conduction_band_eV": 0.99}]}}, "DD-RSH-CAM": {"method": {"name": "DD-RSH-CAM supercell at one k-point, with the atoms relaxed from where r²SCAN left them after a search in PBEsol, and corrected for its size, with r²SCAN's changes of energy in a larger supercell of 128 atoms at four k-points", "program": "Our DFT code, after the semilocal runs in VASP 6.6.1, with our own scripts for the search, the relaxations and the size correction", "known_error": "As it's run here, against 31 measured levels of 4d and 5d metals on a site (21 in Si or Ge), this method was 0.17 eV off on average, or 13% of the gap (32% at worst), and mostly too high, where guessing mid-gap is 25% off. Any that it didn't find in the gap (6) count as at its edge. That passed our mark. It gave no value for 2 more. The tests of the method as it's run here weren't blind: the calculation, and our rules for which values count, were refined after results on those cases had been seen, though nothing was fitted to them."}, "values": {"host_band_gap_eV": 1.01, "stable_charges": [0, -1], "transition_levels": [{"charges": "0/-1", "above_valence_band_eV": 0.08, "below_conduction_band_eV": 0.93}]}}}, "agreement": "The functionals r²SCAN, HSE06 and DD-RSH-CAM agree that this defect can turn negative (an acceptor level), and that it is stable at a charge of 0 and −1. A level counts here however deep it is, and needn't dope the crystal. The one level that can be compared is (0/−1): r²SCAN, HSE06 and DD-RSH-CAM put it 3%, 9% and 8% of the way up their gaps, and differ by 6% of the gap. In r²SCAN it is taken as shallow, with a hydrogen-like model's depth. These results aren't independent: the hybrids start from r²SCAN's structures and spins, or from each other's, and try no other charge, and r²SCAN takes HSE06's band edges.", "formation_energy_from_the_elements_in_mid_gap": {"about": "The guest comes from its element at 0 K, and any atom that it replaces returns to its own, so no compound limits their chemical potentials. The Fermi level is in the middle of HSE06's gap, and each method has its own lowest charge there. The elements have r²SCAN's structures and magnetic orders in each method, but for weak moments and moves worth under 0.05 eV, and any change that r²SCAN found in a larger supercell is added in each. Unless it's noted otherwise, the r²SCAN and rev-vdW-DF2 values are VASP's, shifted by our DFT code's difference from it on single points in r²SCAN. The HSE06 value comes from the same code and supercells as its levels, with no dispersion forces. The rev-vdW-DF2 value comes from single points in VASP on r²SCAN's structures and spins, at each charge within 0.5 eV of the lowest in r²SCAN. HSE06's and rev-vdW-DF2's formation energies haven't been checked against measurements. HSE06's value rests on elemental Re, and a hybrid is poorly suited to a metal with partly filled d bands.", "r²SCAN": {"program": "VASP, shifted towards our DFT code", "charge": -1, "energy_eV": 2.25}, "HSE06": {"program": "our DFT code", "charge": -1, "energy_eV": 2.44, "by_charge_with_fermi_level_at_valence_band_top_eV": {"0": 2.89, "−1": 2.99}}, "rev-vdW-DF2": {"program": "VASP, shifted towards our DFT code", "charge": -1, "energy_eV": 2.23}, "agreement": {"on_the_sign": "they agree", "spread_eV": 0.21, "spread_as_percent_of_the_mean_size": 9}}, "explaining_quantities": {"about": "These are for the first supercell, and the charges that came out stable, except those whose energy is only an estimate. Each functional relaxes from the last one's structure, and stops once it's predicted to gain under 8 meV more (16 in r²SCAN, after its first step), so distances may be a few hundredths of an Å off its own minimum, or still the last one's. One k-point can split bonds that should be equal, by as much as 6% for a soft centre in a narrow gap, and so a splitting of that size doesn't show a real distortion. A guest's move off its site may be false too. Orbitals are Kohn–Sham ones at the supercell's one k-point, which misses the band edges, and count from that functional's own valence-band top with no correction for the cell's charge, so they aren't transition levels. The nearest atoms needn't all be bonded.", "host_band_edges_on_r²SCAN's_structure_with_the_mean_potentials_aligned": {"r²SCAN": {"valence_band_top_eV": 0.0, "conduction_band_bottom_eV": 0.78}, "HSE06": {"valence_band_top_eV": -0.21, "conduction_band_bottom_eV": 0.89}}, "host_static_permittivity_in_r²SCAN_principal_values": [13.0, 13.0, 13.0], "r²SCAN": {"moments_and_shares": "within VASP's atomic spheres", "nearest_atoms_of_the_replaced_atom_Å": {"Si": [2.4, 2.4, 2.41, 2.4]}, "by_charge": {"-1": {"no_atom_moved_in_this_functional": true, "nearest_atoms_Å": {"Si": [2.32, 2.32, 2.33, 2.33]}, "guest_off_its_site_Å": 0.0, "largest_move_of_a_host_atom_Å": 0.08, "the_cell's_moment_μB": 0, "highest_filled_orbital": {"eV": -0.27, "percent_on_the_guest": 62}, "lowest_empty_orbital": {"eV": 0.87, "percent_on_the_guest": 42}}}}, "HSE06": {"moments_and_shares": "Hirshfeld's and Voronoi's, in our DFT code", "nearest_atoms_of_the_replaced_atom_Å": {"Si": [2.4, 2.4, 2.41, 2.4]}, "by_charge": {"0": {"nearest_atoms_Å": {"Si": [2.36, 2.36, 2.38, 2.39]}, "guest_off_its_site_Å": 0.1, "largest_move_of_a_host_atom_Å": 0.08, "the_cell's_moment_μB": 1, "moment_on_the_guest_μB": 0.8, "highest_filled_orbital": {"eV": -0.42, "percent_on_the_guest": 3}, "lowest_empty_orbital": {"eV": 0.6, "percent_on_the_guest": 49}}, "-1": {"nearest_atoms_Å": {"Si": [2.33, 2.33, 2.35, 2.35]}, "guest_off_its_site_Å": 0.02, "largest_move_of_a_host_atom_Å": 0.07, "the_cell's_moment_μB": 0, "highest_filled_orbital": {"eV": -0.37, "percent_on_the_guest": 41}, "lowest_empty_orbital": {"eV": 1.31, "percent_on_the_guest": 25}}}}, "DD-RSH-CAM": {"moments_and_shares": "Hirshfeld's and Voronoi's, in our DFT code", "nearest_atoms_of_the_replaced_atom_Å": {"Si": [2.4, 2.4, 2.41, 2.4]}, "by_charge": {"0": {"nearest_atoms_Å": {"Si": [2.35, 2.35, 2.37, 2.38]}, "guest_off_its_site_Å": 0.1, "largest_move_of_a_host_atom_Å": 0.1, "the_cell's_moment_μB": 1, "moment_on_the_guest_μB": 0.83, "highest_filled_orbital": {"eV": -0.4, "percent_on_the_guest": 3}, "lowest_empty_orbital": {"eV": 0.56, "percent_on_the_guest": 47}}, "-1": {"no_atom_moved_in_this_functional": true, "nearest_atoms_Å": {"Si": [2.32, 2.32, 2.33, 2.33]}, "guest_off_its_site_Å": 0.0, "largest_move_of_a_host_atom_Å": 0.08, "the_cell's_moment_μB": 0, "highest_filled_orbital": {"eV": -0.36, "percent_on_the_guest": 3}, "lowest_empty_orbital": {"eV": 1.22, "percent_on_the_guest": 23}}}}}, "structure": {"host": {"relaxed_in": "r²SCAN", "relaxed_by": "our DFT code", "cell": {"a": 5.547}, "sites": [["Ge", "4a", 0, 0, 0], ["Si", "4c", 0.25, 0.25, 0.25]], "starting_structure": "a calculated one from the Materials Project"}, "defect_in_r²SCAN": {"supercell_vectors_Å": [[-8.32, 0.0, 8.32], [0.0, 8.32, 8.32], [-8.32, 8.32, 0.0]], "the_16_nearest_atoms_from_the_guest_by_charge_Å": {"-1": [["Si", 1.34, -1.35, -1.33], ["Si", -1.33, -1.35, 1.34], ["Si", 1.35, 1.34, 1.35], ["Si", -1.35, 1.34, -1.35], ["Ge", 2.76, 0.0, -2.75], ["Ge", -2.76, 0.0, 2.76], ["Ge", 0.01, -2.77, -2.76], ["Ge", -2.76, -2.77, 0.0], ["Ge", -0.01, 2.76, -2.76], ["Ge", 2.77, 2.76, 0.0], ["Ge", -2.77, 2.76, 0.0], ["Ge", 0.01, 2.76, 2.77], ["Ge", 2.76, -2.77, 0.0], ["Ge", -0.01, -2.77, 2.77], ["Ge", -2.77, 0.03, -2.77], ["Ge", 2.77, 0.03, 2.77]]}}}, "notes": {"on all the methods": ["Charges from +3 to −3 were calculated, in a supercell of 54 atoms whose images lie 11.8 Å apart. There, at one mean-value k-point, away from Γ, VASP relaxed 33 defect structures with PBEsol, and then, with r²SCAN, the best at each charge that the defect held. A relaxation stops, often at its first step in the second functional, once it is predicted to gain under 4 meV more in the first or 8 meV in the second (16 after its first step), and that gain is counted. One that runs out of steps may have up to 50 meV left. The size correction (after Kumagai and Oba) uses a static permittivity of 13.0. Of the structures in PBEsol, 8 began from random distortions, at charges of −1 and −2. Where PBEsol left other forms near the best there, the lowest few were relaxed in r²SCAN too. That stage found no clearly lower state that is counted.", "Only the nearest neighbours are listed, so longer bonds may be left out.", "Every value leaves out spin–orbit coupling, which in r²SCAN narrows the host's gap by 0.06 eV (7%). It is strong in the 5d shell of Re, so any level or spin that involves that shell is less sure.", "The host was relaxed with its symmetry kept. On a coarser k-mesh that both codes took, VASP's gap with the supercell's PAW files differs from our DFT code's in HSE06 by +0.009 eV (+0.9%), and in DD-RSH-CAM by +0.058 eV (+5.8%). The conduction-band bottom is set by our DFT code's gap, so depths below it from VASP's cells would change by as much against VASP's own.", "DD-RSH-CAM's share of exact exchange comes from the electronic permittivity in r²SCAN, and wasn't made self-consistent. Fitted to the screening in the random-phase approximation on r²SCAN's bands, its inverse range is 1.22 Å⁻¹.", "The search can still miss a lower structure. In 91 settled defects of a random sample, twelve further random starting structures at each charge that they held lowered the least energy at some Fermi level by over 0.1 eV in 11, in r²SCAN's first supercell. The median of those falls was 0.4 eV (17% of the gap), and the largest 1.9 eV. Counting unstable charges too, 27 of 424 states fell by over 0.1 eV. This record's values include no such further random structures.", "To scale any error here, 0.1 eV is 9.1% of this crystal's gap in HSE06. The tests and other runs of ours that the methods' notes cite mostly used earlier builds of the programs."], "on r²SCAN": ["Aligned by the mean electrostatic potential, HSE06's valence-band top lies 0.21 eV below r²SCAN's, and its conduction-band bottom 0.11 eV above r²SCAN's, whose gap is 0.78 eV with the supercell's settings. Unless it is said below, a deep level stays put while those edges move, so its depth changes by that edge's shift.", "With r²SCAN, VASP also relaxed the states that are stable or nearly so in a larger supercell, of 128 atoms whose images lie 15.7 Å apart, and corrected them likewise. That changed their energies by +0.13 eV at 0 with the hole trapped, +0.04 eV at −1 and +0.17 eV at −2. In that cell they and the perfect crystal were last relaxed with four k-points in place of one, which by itself changed their energies by up to 0.08 eV, except that a state with a trapped or a widely spread carrier kept one, and takes that change from a state without it. The results include those changes, while the structures are the first cell's. Any other charge takes the change of the nearest one that was repeated without a trapped carrier. Counting from the valence-band top, the first cell alone gave (0/−1) at 0.12 eV.", "The level (0/−1) is shallow: no deeper state of its hole was found by a search that began in PBEsol, and a hydrogen-like model with a calculated band mass of 0.4 free-electron masses binds it by roughly 0.032 eV.", "At a charge of −1, it has 4 Si at 2.33 Å, where Ge had 4 Si at 2.40 Å.", "These energies put the crystal 14 meV per atom above its competing phases of other formulas, which is within the functional's error, so it is taken as level with them, which narrows the chemical potentials' range or fixes them.", "Where Re has a partly filled d or f shell, its levels are less sure, since r²SCAN misplaces such a shell.", "The chemical potentials rest on energies at 0 K in r²SCAN, by our DFT code, of the elements, the host and any competing phases, each relaxed within its symmetry and searched for lower magnetic states in small cells. Those phases were picked from lists of known and predicted crystals by earlier calculations and learned potentials' estimates, so one may have been missed. Unmeasured cells that seem to be only the host with a little of the guest weren't counted."], "on HSE06": ["Our DFT code then relaxed the perfect cell and five of the defect's structures in HSE06, on the same lattice. The perfect cell's atoms hardly moved. The valence-band top is the perfect cell's highest level, moved by HSE06's step from its k-point to the true top, and the gap of 1.1 eV is HSE06's by our DFT code.", "At each structure's end our DFT code searched for a lower electronic state, with the net spin free. The atoms were held in that search, so it can miss a state that is lower only once they have moved. For the states that count it found none more than 0.03 eV lower.", "With r²SCAN, VASP also relaxed the states that are stable or nearly so in a larger supercell, of 128 atoms whose images lie 15.7 Å apart, and corrected them likewise. That changed their energies by +0.13 eV at 0, +0.04 eV at −1 and +0.17 eV at −2. In that cell they and the perfect crystal were last relaxed with four k-points in place of one, which by itself changed their energies by up to 0.08 eV, except that a state with a trapped or a widely spread carrier kept one, and takes that change from a state without it. HSE06 wasn't run in that cell, and its energies at those charges are given the same changes. Any other charge takes the change of the nearest one that was repeated without a trapped carrier. Where its own hole is spread and not trapped, that state takes the change of the one without it.", "As the Fermi level rises through the gap, the defect's charge goes from 0 to −1. (0/−1) lies 0.10 eV above the valence-band top and 0.99 eV below the conduction-band bottom. No positive state was found to be stable in the gap.", "Counting from the valence-band top, the study from r²SCAN's energies, in the same gap, has (0/−1) shallow, about 0.032 eV from the valence-band top by a hydrogen-like model.", "At a charge of 0, with one unpaired electron and 78% of the atoms' spin on one Re, it has 4 Si at 2.37 Å, where Ge had 4 Si at 2.40 Å. At a charge of −1, it has 4 Si at 2.34 Å, where Ge had 4 Si at 2.40 Å.", "The defect's own relaxation in HSE06 gained 0.01 eV at 0, 0.01 eV at −1, 0.00 eV at −2 and 0.01 eV at −3.", "Where Re has a partly filled d or f shell, its levels are less sure, since its starting structures and spins come from semilocal functionals, and a hybrid too can misplace such a shell."], "on DD-RSH-CAM": ["Our DFT code then relaxed the perfect cell and five of the defect's structures in DD-RSH-CAM, on the same lattice. The perfect cell's atoms hardly moved. The valence-band top is the perfect cell's highest level, moved by DD-RSH-CAM's step from its k-point to the true top, and the gap of 1.0 eV is DD-RSH-CAM's by our DFT code. DD-RSH-CAM's share of exact exchange falls from 100% at short range to 8% at long range, which is the inverse of the crystal's electronic permittivity, and is half way between at 0.4 Å.", "At each structure's end our DFT code searched for a lower electronic state, with the net spin free. The atoms were held in that search, so it can miss a state that is lower only once they have moved. For the states that count it found none more than 0.03 eV lower.", "With r²SCAN, VASP also relaxed the states that are stable or nearly so in a larger supercell, of 128 atoms whose images lie 15.7 Å apart, and corrected them likewise. That changed their energies by +0.13 eV at 0, +0.04 eV at −1 and +0.17 eV at −2. In that cell they and the perfect crystal were last relaxed with four k-points in place of one, which by itself changed their energies by up to 0.08 eV, except that a state with a trapped or a widely spread carrier kept one, and takes that change from a state without it. DD-RSH-CAM wasn't run in that cell, and its energies at those charges are given the same changes. Any other charge takes the change of the nearest one that was repeated without a trapped carrier. Where its own hole is spread and not trapped, that state takes the change of the one without it.", "As the Fermi level rises through the gap, the defect's charge goes from 0 to −1. (0/−1) lies 0.08 eV above the valence-band top and 0.93 eV below the conduction-band bottom. No positive state was found to be stable in the gap.", "Counting from the valence-band top, the study from r²SCAN's energies, in HSE06's gap of 1.1 eV, has (0/−1) shallow, about 0.032 eV from the valence-band top by a hydrogen-like model.", "At a charge of 0, with one unpaired electron and 79% of the atoms' spin on one Re, it has 4 Si at 2.35 to 2.38 Å, where Ge had 4 Si at 2.40 Å. At a charge of −1, it has 4 Si at 2.33 Å, where Ge had 4 Si at 2.40 Å.", "The defect's own relaxation in DD-RSH-CAM gained 0.01 eV at 0, 0.00 eV at −1, 0.01 eV at −2 and 0.01 eV at −3.", "Where Re has a partly filled d or f shell, its levels are less sure, since its starting structures and spins come from semilocal functionals, and a hybrid too can misplace such a shell."]}, "run_times": ["HSE06 single point, with a search for lower states, in our DFT code (54 atoms): 12 s on one H200.", "HSE06 relaxation, with a search for lower states, in our DFT code, 6 runs (54 atoms): 13 to 41 s each on one H200.", "HSE06 band edges of the host in our DFT code (2 atoms): 5 s on 16 vCPUs (AMD EPYC).", "DD-RSH-CAM single point, with a search for lower states, in our DFT code (54 atoms): 16 s on one H200.", "DD-RSH-CAM relaxation, with a search for lower states, in our DFT code (54 atoms): 13 s on one H100.", "DD-RSH-CAM band edges of the host in our DFT code (2 atoms): 7 s on 16 vCPUs (AMD EPYC).", "DD-RSH-CAM relaxation, with a search for lower states, in our DFT code, 5 runs (54 atoms): 23 to 46 s each on one H200.", "HSE06 single point of a reference in our DFT code, 2 runs (2 atoms): 20 s each on 8 vCPUs (AMD EPYC).", "r²SCAN single point, with a search for lower states, in our DFT code, 2 runs (54 atoms): 32 to 78 s each on 8 vCPUs (AMD EPYC).", "r²SCAN single point of a reference in our DFT code, 2 runs (2 atoms): 3 to 13 s each on 8 vCPUs (AMD EPYC, Intel Xeon)."]}